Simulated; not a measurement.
{"formula": "Nb2Fe5SiB2", "space_group": "P4/mbm", "property": "orbital make-up of the electronic states", "method": {"name": "r²SCAN, with Löwdin's projections of the states", "program": "our DFT code", "known_error": "In our tests on 61 crystals, our DFT code and VASP agreed within 0.05 eV on a centre and 1 point on a share nine times in ten, but another choice of orbitals often changes a share by 10 to 60% of itself, and typically moves a centre by 0.1 eV, or by 0.3 for an early metal's d and 0.7 for a metal's p."}, "notes": ["Our DFT code projects the states on free atoms' orbitals, made orthogonal by Löwdin's method, and our own script averages over energy, so counts and shares are approximate.", "A shell's centre is the mean energy of the middle 80% of its filled states, over all its element's atoms, and its marks are the means around their 10% and 90% points. Its count includes its share of the bonds, so a formally empty shell has one too.", "Energies are from the Fermi level, and states are counted down to −12 eV, or −17 for Nb 4d, Si 3p and B 2p. A shell may have gaps between its marks, so its centre is a mean and needn't be a level. Weight in a distant band can pull a mark far out, and the centre too.", "Densities of states are of both spins, and are converged to about 5%, except beside narrow peaks and in dips. Those at the Fermi level are averaged over about 0.1 eV, so beside a steep edge they take in its tail.", "The rest of the states lies in shells that aren't named, such as most elements' outer s, or in no orbital, as between the atoms. Most metals' empty p shells aren't projected on, so their neighbours' counts and shares take in part of that weight.", "The remaining notes are on the crystal's structure and ground state.", "r²SCAN puts the magnetic metals Cr, Fe and Co too low in energy beside many of their compounds, so one that has been made can seem unstable, most of all where that element is among its competing phases."], "structure": {"cell": {"a": 8.602, "c": 2.84}, "sites": [["Nb", "4g", 0.1764, 0.6764, 0], ["Fe", "2c", 0, 0.5, 0.5], ["Fe", "8j", 0.0672, 0.2147, 0.5], ["Si", "2a", 0, 0, 0], ["B", "4g", 0.3779, 0.8779, 0]], "relaxed_in": "r²SCAN", "starting_structure": "a calculated one from the Alexandria database"}, "values": {"filled_shells": {"Nb 4d": {"electrons_per_atom": 4.1, "centre_eV": -3.2, "lower_mark_eV": -6.4, "upper_mark_eV": -1.1}, "Fe 3d": {"electrons_per_atom": 7.0, "centre_eV": -2.1, "lower_mark_eV": -4.6, "upper_mark_eV": -0.7}, "Si 3p": {"electrons_per_atom": 2.9, "centre_eV": -4.48, "lower_mark_eV": -7.5, "upper_mark_eV": -2.1}, "B 2p": {"electrons_per_atom": 2.7, "centre_eV": -4.38, "lower_mark_eV": -6.7, "upper_mark_eV": -2.1}}, "states_at_the_fermi_level_per_eV_per_atom": 0.3, "mean_states_per_eV_per_atom_in_ranges_from_the_fermi_level": {"−1.5 to 0 eV": 1.02, "−0.3 to 0 eV": 0.39, "0 to 0.3 eV": 0.26, "0 to 1.5 eV": 0.73}, "shares_at_the_fermi_level_percent": {"Fe 3d": 68, "Nb 4d": 18, "B 2p": 4, "Si 3p": 1, "the rest": 8}, "states_at_the_fermi_level_per_eV_per_atom_of_its_element": {"Nb 4d": 0.27, "Fe 3d": 0.42, "Si 3p": 0.045, "B 2p": 0.059}}, "ground_state": {"method": "r²SCAN", "program": "our DFT code", "energy_above_hull_meV_per_atom": 133, "magnetic_order": "none"}, "notes_on_the_results": {"notes": ["Within 1.5 eV of the Fermi level the density of states, per eV and atom and averaged over about 0.1 eV, is highest (1.69) at −0.90 eV. It stays above half of that from −2.12 to −0.48 eV, which reaches beyond those 1.5 eV. Within 1.5 eV of the Fermi level it is lowest (0.19) at +0.30 eV."]}, "run_times": {"this_property": ["Our DFT code, r²SCAN single point with density of states (20 atoms, 192 k-points, 1,472-point k-mesh for the density of states): 38 s on 16 vCPUs (AMD EPYC)."]}}